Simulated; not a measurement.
{"formula": "Cs2PbCoBr6", "space_group": "C2/m", "property": "relaxed structure and formation energy", "method": {"name": "r²SCAN+U+rVV10 (U = 2.3 eV on Co)", "program": "dft", "known_error": "On oxides and halides with a U in our tests, it missed measured formation enthalpies by 0.03 eV per atom and volumes by 2% on average. Its competing phases and elements may have used any of our builds. Put on one zero, their energies agreed within 0.13 meV per atom in nine of ten, but about one magnetic run in fifty ended in another state."}, "notes": ["A learned potential took the relaxation's first steps, and DFT finished it. No distortion of lower symmetry was looked for, except any that an order of spins or orbitals brings, so the crystal may be unstable against one.", "The values with spin–orbit coupling rest on a further run, with no atom moved and the spins started along c. All the others leave it out. In our tests on four compounds of Pb, formation energies lay 0.12 eV per atom below measured enthalpies on average without the coupling, and 0.03 below with it.", "The hull is built from a list of measured and predicted phases of these elements, in the same method. Most of those were relaxed by a learned potential and then loosely by DFT, which in a few left the potential's cell as it was.", "The energies of the metals with a U, and of O₂, F₂ and Cl₂, each have a shift that is fitted to measured formation enthalpies.", "A label such as Br1 counts that element's sites, in the structure's order.", "The formation energy is relative to bcc Cs, fcc Pb, Co's fitted energy and solid Br₂.", "Our list of phases has no other structure of this formula, so none was compared.", "Its gap is called direct or indirect in the zone of the magnetic cell, which is twice as large as the crystal's primitive cell and folds its bands.", "In our tests on five chlorides and bromides, the gap in r²SCAN with a U was up to 1.5 eV too narrow.", "r²SCAN+U+rVV10 can choose the wrong magnetic order, or give one to a crystal that really has none.", "With a U, an order of the d orbitals can distort a crystal far more than it really does."], "caution": "Some of these results are doubtful; see the notes after them.", "values": {"formation_energy_eV_per_atom": -1.348, "energy_above_hull_meV_per_atom": 40, "band_gap_eV": 2.46, "gap_is_direct": false, "least_direct_gap_eV": 2.47, "density_g_per_cm3": 4.79, "volume_Å3_per_atom": 35.04, "magnetic_order": "antiferromagnetic", "kind_of_order_is_decided_in_this_method": true, "net_moment_μB_per_formula_unit": 0.0, "formation_energy_with_spin_orbit_eV_per_atom": -1.318, "band_gap_with_spin_orbit_eV": 2.41, "dimensions_of_bonding": 3, "is_polar": false, "nearest_neighbours_Å": {"Co–Br": 2.63, "Pb–Br": 2.97, "Cs–Br": 3.69}, "neighbours": {"Cs": "10 Br at 3.69 to 4.19 Å [2 more Br at 4.68 Å]", "Pb": "6 Br at 2.97 Å [PbBr₆ octahedron, angles 79 to 101°]", "Co": "6 Br (4 at 2.63 and 2 at 2.70 Å) [CoBr₆ octahedron]", "Br1": "1 Co at 2.70 Å, 1 Pb at 2.97 Å (Co–Br–Pb 76°) and 4 Cs (2 at 3.81, 1 at 3.98 and 1 at 4.19 Å)", "Br2": "1 Co at 2.63 Å, 1 Pb at 2.97 Å (Co–Br–Pb 77°) and 3 Cs (1 at 3.69, 1 at 3.80 and 1 at 3.82 Å)"}, "shortest_distances_of_other_pairs_Å": {"Pb–Co": 3.51}, "lowest_mixture_of_other_formulas": [{"formula": "CsPb2Br5", "space_group": "I4/mcm", "share_of_atoms": 0.4, "formation_energy_eV_per_atom": -1.345, "structure_is_from": "the Materials Project"}, {"formula": "Cs2CoBr4", "space_group": "Pnma", "share_of_atoms": 0.35, "formation_energy_eV_per_atom": -1.516, "structure_is_from": "the Materials Project"}, {"formula": "CsCoBr3", "space_group": "P6_3/mmc", "share_of_atoms": 0.25, "formation_energy_eV_per_atom": -1.277, "structure_is_by_analogy": true}], "energy_above_that_mixture_meV_per_atom": 40}, "structure": {"cell": {"a": 13.145, "b": 7.625, "c": 7.029, "beta": 95.8}, "sites": [["Cs", "4i", 0.3292, 0, 0.2628], ["Pb", "2a", 0, 0, 0], ["Co", "2c", 0, 0, 0.5], ["Br", "4i", 0.1696, 0, 0.7503], ["Br", "8j", 0.0817, 0.2474, 0.3048]], "relaxed_in": "r²SCAN+U+rVV10 (U = 2.3 eV on Co)", "before_relaxation": {"source": "a calculated one from the Alexandria database", "space_group": "P-3m1", "cell": {"a": 7.87, "c": 7.235}, "sites": [["Cs", "2d", "1/3", "2/3", 0.3029], ["Pb", "1a", 0, 0, 0], ["Co", "1b", 0, 0, 0.5], ["Br", "6i", 0.1588, 0.8412, 0.7095]]}}, "notes_on_the_results": {"notes": ["The crystal's relaxation began in space group P-3m1 with 10 atoms in the primitive cell, and didn't keep that symmetry.", "Through its 6 Br, Pb shares faces with 2 Co. Through its 6 Br, Co shares faces with 2 Pb. That count leaves out Cs.", "The spins lie 7.0 Å or more apart and hardly couple, so they would be paramagnetic at all but the lowest temperatures.", "Occupations of the d shells' natural orbitals, out of 1 for each spin, with U = 2.3 eV on Co: Co, majority 1.00 × 5 and minority 1.00, 0.99, 0.16, 0.13, 0.03.", "The electrons with a U may settle in several states, and this is the lowest that a search found in this cell. The orbitals with a U have less symmetry than the starting structure, and the atoms were free to follow."]}, "run_times": {"relaxation_and_ground_state": ["The learned potential PET-OMat, first guess at the structure, which DFT may not use (10 atoms): 11 s on 4 vCPUs (AMD EPYC).", "r²SCAN+U+rVV10 single point, 12 runs (10 atoms): from 14 s (24 k-points, light settings) to 70 s (30 k-points, spin-polarised) on 4 vCPUs (Intel Xeon), summing to 5.9 min.", "r²SCAN+U+rVV10 single point, 10 runs (20 atoms, spin-polarised, light settings): from 9 s to 24 s (both of those: 32 k-points) on 16 vCPUs, summing to 2.7 min.", "r²SCAN+U+rVV10 search for the lowest filling of the orbitals, 3 runs (spin-polarised, light settings): from 92 s (20 atoms, 4 k-points) to 3.4 min (10 atoms, 9 k-points) on 4 vCPUs (Intel Xeon), summing to 7.7 min.", "r²SCAN+U+rVV10 relaxation, 8 runs (spin-polarised): from 11 s (10 atoms, 135 k-points, 2 steps) to 57 s (10 atoms, 30 k-points, 12 steps) on 16 vCPUs, summing to 3.7 min.", "r²SCAN+U+rVV10 single point with band energies, 4 runs (20 atoms, spin-polarised): from 9 s (12 k-points, bands at 13 k-points) to 78 s (72 k-points, bands at 30 k-points) on 16 vCPUs, summing to 2.8 min.", "r²SCAN+U+rVV10+SOC single point with band energies (20 atoms, 12 k-points, bands at 13 k-points): 89 s on 16 vCPUs (Intel Xeon).", "Together these used 3.8 vCPU-hours."]}}